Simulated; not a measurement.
{"formula": "Mg2Rh", "space_group": "Pnma", "property": "relaxed structure and formation energy", "method": {"name": "r²SCAN", "program": "dft", "known_error": "On alloys and other crystals with few anions or none in our tests, it missed measured formation enthalpies by 0.05 eV per atom and volumes by 1.5% on average. Its competing phases and elements may have used any of our builds. Put on one zero, their energies agreed within 0.13 meV per atom in nine of ten, but about one magnetic run in fifty ended in another state."}, "notes": ["A learned potential took the relaxation's first steps, and DFT finished it. No distortion of lower symmetry was looked for, except any that an order of spins or orbitals brings, so the crystal may be unstable against one.", "The hull is built from a list of measured and predicted phases of these elements, in the same method. Most of those were relaxed by a learned potential and then loosely by DFT, which in a few left the potential's cell as it was.", "In our tests the cohesive energies of 22 transition metals missed by 0.4 eV per atom on average, and a compound carries its elements' errors in proportion.", "The states at the Fermi level are averaged over about 0.1 eV.", "A label such as Mg1 counts that element's sites, in the structure's order.", "The formation energy is relative to hcp Mg and fcc Rh."], "values": {"formation_energy_eV_per_atom": -0.401, "energy_above_hull_meV_per_atom": 27, "cohesive_energy_eV_per_atom": 3.36, "band_gap_eV": 0.0, "states_at_fermi_level_per_eV_per_atom": 0.39, "unenhanced_sommerfeld_coefficient_mJ_per_K2_per_mol_of_atoms": 0.91, "density_g_per_cm3": 5.1, "volume_Å3_per_atom": 16.45, "magnetic_order": "none", "dimensions_of_bonding": 3, "is_polar": false, "nearest_neighbours_Å": {"Mg–Rh": 2.65}, "neighbours": {"Mg1": "5 Rh (2 at 2.65, 1 at 2.74 and 2 at 2.97 Å) and 8 Mg at 2.85 to 3.15 Å", "Mg2": "5 Rh at 2.69 to 2.83 Å and 8 Mg at 2.89 to 3.15 Å", "Rh": "10 Mg at 2.65 to 2.97 Å"}, "shortest_distances_of_other_pairs_Å": {"Rh–Rh": 3.44}, "lowest_mixture_of_other_formulas": [{"formula": "Mg5Rh2", "space_group": "P6_3/mmc", "share_of_atoms": 0.583, "formation_energy_eV_per_atom": -0.37, "structure_is_from": "the Materials Project"}, {"formula": "Mg3Rh2", "space_group": "I4/mmm", "share_of_atoms": 0.417, "formation_energy_eV_per_atom": -0.446, "structure_is_by_analogy": true}], "energy_above_that_mixture_meV_per_atom": 1}, "structure": {"cell": {"a": 5.542, "b": 4.315, "c": 8.255}, "sites": [["Mg", "4c", 0.0686, 0.25, 0.2108], ["Mg", "4c", 0.1672, 0.25, 0.5602], ["Rh", "4c", 0.1706, 0.25, 0.8856]], "relaxed_in": "r²SCAN", "before_relaxation": {"source": "a calculated one from the Open Quantum Materials Database", "space_group": "Pnma", "cell": {"a": 5.564, "b": 4.34, "c": 8.329}, "sites": [["Mg", "4c", 0.0743, 0.25, 0.2082], ["Mg", "4c", 0.1656, 0.25, 0.5579], ["Rh", "4c", 0.1711, 0.25, 0.8824]]}}, "notes_on_the_results": {"notes": ["The crystal lies 27 meV per atom above another structure of this formula, one from the Materials Project in space group I4/mmm. That structure has a formation energy of −0.429 eV per atom and 16.8 Å³ per atom, and is listed with 3 atoms in its primitive cell. On its own mesh of k-points, that structure's gap is zero in r²SCAN. The Materials Project or the COD lists a sample in that space group.", "No lower state came from starting with parallel spins."]}, "run_times": {"relaxation_and_ground_state": ["The learned potential PET-MAD, first guess at the structure, which DFT may not use (12 atoms): 9 s on 4 vCPUs (Intel Xeon).", "r²SCAN single point, 4 runs (12 atoms): from 7 s (180 k-points, light settings) to 15 s (180 k-points, spin-polarised, light settings) on 4 vCPUs (AMD EPYC), summing to 46 s.", "r²SCAN single point (12 atoms, 480 k-points): 5 s on 16 vCPUs (AMD EPYC).", "r²SCAN relaxation, 2 runs (12 atoms): 8 s (210 k-points, 5 steps) and 9 s (480 k-points, 4 steps) on 16 vCPUs (AMD EPYC).", "r²SCAN single point with band energies (12 atoms, 240 k-points, bands at 212 k-points): 6 s on 16 vCPUs (AMD EPYC).", "Together these used 11 vCPU-minutes."]}}